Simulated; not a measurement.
{"formula": "TlBaAsS4", "space_group": "P2_1/m", "property": "refractive index and optical absorption", "method": {"name": "r²SCAN+rVV10 by independent particles, moved to HSE06's gap, without excitons, local fields, phonons or spin–orbit coupling", "program": "dft", "known_error": "In our tests on 54 crystals with direct gaps over 1.2 eV, it missed the refractive index measured below the gap by 3% on average, while Abbe numbers were about a quarter too high, and absorption near the edge was often only half the measured."}, "notes": ["Local fields, which are strong in a molecule or a molecular ion, would lower the index most along its bonds, and can halve the birefringence. If p, d or f levels of Tl form a band edge, spin–orbit coupling mixes them, which can brighten a weak or forbidden transition, though not one that parity forbids, and can shrink the spread between polarisations.", "The onsets share the error of HSE06's gap. In our tests on 150 semiconductors to which it gave 1 to 4 eV, HSE06 missed the measured gap by 0.3 eV on average, and was up to about 1 eV too narrow in ionic ones.", "Coordinates of k are in the reciprocal axes of the conventional cell.", "The remaining notes are on the crystal's structure and ground state.", "The gap in r²SCAN+rVV10 is typically 20 to 30% too narrow, by our tests."], "structure": {"cell": {"a": 6.754, "b": 6.775, "c": 8.832, "beta": 107.85}, "sites": [["Tl", "2e", 0.2071, 0.25, 0.4212], ["Ba", "2e", 0.2776, 0.25, 0.9601], ["As", "2e", 0.6887, 0.25, 0.7764], ["S", "2e", 0.8371, 0.25, 0.0358], ["S", "2e", 0.9062, 0.25, 0.6434], ["S", "4f", 0.5159, 0.0042, 0.2766]], "relaxed_in": "r²SCAN+rVV10", "starting_structure": "a calculated one from the Alexandria database"}, "values": {"refractive_index_at_long_wavelengths": 2.35, "electronic_permittivity": 5.53, "refractive_index_at_589_nm": 2.49, "refractive_index_at_589_nm_by_polarisation": {"at 34° from a": 2.44, "along b": 2.47, "at 16° from c": 2.55}, "birefringence_at_long_wavelengths": 0.089, "birefringence_at_589_nm": 0.116, "abbe_number": null, "onset_of_direct_absorption_at_1_per_μm_eV": 3.03, "onset_above_band_gap_eV": 0.5, "onset_of_direct_absorption_at_10_per_μm_eV": 3.47, "direct_absorption_at_589_nm_per_μm": 0, "efficiency_of_an_ideal_solar_cell_0.5_μm_thick_by_direct_absorption_percent": 3.9}, "ground_state": {"method": "r²SCAN+rVV10", "program": "dft", "energy_above_hull_meV_per_atom": 3, "magnetic_order": "none"}, "notes_on_the_results": {"notes": ["Every transition is moved up by 0.68 eV, which makes the least direct gap 2.57 eV, as in HSE06. The band gap in HSE06 is 2.54 eV, and without phonons nothing is absorbed between the two.", "The transition across r²SCAN+rVV10's least direct gap, at the zone-boundary point k = (0.5, 0, −0.5), is forbidden or nearly so: its Kane energy 2|p|²/m is under 0.01 eV. The first transition at that point whose mean Kane energy is 1 eV or more lies 1.64 eV higher.", "Direct absorption that is under 1 per μm, but can still matter in a thick piece, begins at the least direct gap of 2.57 eV.", "Some polarisation reaches 1 per μm at 2.98 eV, and at 3.15 eV all of them do, a spread of 0.17 eV. The first polarisation lies along b and the last at 37° from a, 90° apart.", "Up to 10 eV, the mean ε₂, smoothed by 0.1 eV, has a peak of 9.8 at 6.5 eV.", "The mean index rises by 0.1222 from 656 to 486 nm, for an Abbe number of 12.2, which doesn't count, since the crystal absorbs at or near those wavelengths.", "Sunlight (AM1.5G) offers 5.8 mA/cm² above the band gap of 2.54 eV, of which a film 500 nm thick on a mirror, with no reflection at its front, absorbs 1.9. With only the radiative loss of a perfect absorber with that gap, a film's efficiency would be 3.9%.", "Spin–orbit coupling, which is left out, narrows the band gap by 0.06 eV, but hardly changes the least direct one."]}, "run_times": {"this_property": ["HSE06 single point with band energies (14 atoms, 24 k-points, bands at 6 k-points): 23 s on 16 vCPUs (Intel Xeon).", "r²SCAN+rVV10 single point with independent-particle optics (14 atoms, 48 k-points, 24-point k-mesh for the optics, 141 bands, k·p interpolation between the k-points): 45 s on 4 vCPUs (AMD EPYC).", "r²SCAN+rVV10 single point with independent-particle optics (14 atoms, 48 k-points, 1 k-point for the optics, 36 empty bands): 22 s on 4 vCPUs (AMD EPYC).", "Together these used 11 vCPU-minutes."]}}